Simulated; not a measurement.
{"formula": "CsCu2Cl3", "space_group": "Cmcm", "property": "Seebeck coefficient against doping and temperature", "of": {"carriers": "holes"}, "method": {"name": "Boltzmann equation at a constant relaxation time, on r²SCAN's bands with spin–orbit coupling and without rVV10", "program": "The DFT code and BoltzTraP2 26.3.1", "known_error": "In our only tests with gaps over 1 eV in r²SCAN, on three oxides and TiCoSb, whose gaps reach 2.2 eV, it fell short of all 14 measured coefficients, typically by a third."}, "notes": ["BoltzTraP2 interpolated the bands from 87 k-points that symmetry leaves distinct, and misses further points near the edges by about 1 meV.", "Each mass is that of one parabolic band with as many holes and the same conductivity or Seebeck coefficient.", "The values without an axis are for grains of all orientations side by side.", "While one sign of carrier conducts, the coefficient depends on how the relaxation time changes with energy, and not on its length. The second set of values has scattering in proportion to the density of states, which in doped crystals missed measurements by more, nearly always falling short, and sometimes had the wrong sign.", "Doping only moves the Fermi level in the static crystal's bands, which is crude at 10²¹ per cm³. Phonon drag and polarons are left out, and whether the crystal can be so doped or so heated isn't calculated.", "The remaining notes are on the crystal's structure and ground state.", "A real form can lie above another if it is made at high pressure or temperature. DFT can also misrank two forms, as r²SCAN puts rutile above anatase, and hcp Co above bcc.", "r²SCAN binds monovalent Cu in halides too weakly against divalent Cu and the metal, by 0.3 to 0.5 eV for each Cu atom in our tests against measurement. So it makes the real CuCl, CuBr and CuI unstable, and halides with less Cu too stable.", "r²SCAN+rVV10 puts Cu's and Ag's filled d levels too high, so such a compound's gap is typically 1 to 2 eV too narrow, and can close."], "caution": "Some of these results are doubtful; see the notes after them.", "values": {"net_doping_per_cm3": [1e+18, 1e+19, 1e+20, 1e+21], "seebeck_coefficient_microvolt_per_K": {"300 K": [748, 550, 353, 169], "600 K": [843, 644, 447, 253], "900 K": [893, 695, 496, 300]}, "seebeck_coefficient_with_scattering_by_density_of_states_microvolt_per_K": {"300 K": [677, 479, 283, 108], "600 K": [787, 589, 392, 201], "900 K": [849, 650, 452, 259]}, "seebeck_coefficient_by_axis_microvolt_per_K": {"a": {"300 K": [703, 504, 306, 110], "600 K": [810, 612, 414, 225], "900 K": [882, 684, 486, 293]}, "b": {"300 K": [725, 527, 330, 149], "600 K": [876, 678, 481, 294], "900 K": [926, 728, 530, 334]}, "c": {"300 K": [766, 568, 371, 187], "600 K": [845, 647, 448, 252], "900 K": [890, 691, 493, 296]}}, "conductivity_over_relaxation_time_1e18_per_ohm_m_s": {"300 K": [0.0013, 0.013, 0.12, 0.99], "600 K": [0.00073, 0.0073, 0.072, 0.67], "900 K": [0.00057, 0.0057, 0.057, 0.55]}, "conductivity_over_relaxation_time_by_axis_1e18_per_ohm_m_s": {"a": {"300 K": [0.00085, 0.0085, 0.081, 0.55], "600 K": [0.00034, 0.0034, 0.034, 0.29], "900 K": [0.00024, 0.0024, 0.024, 0.23]}, "b": {"300 K": [0.00038, 0.0038, 0.037, 0.26], "600 K": [0.00023, 0.0023, 0.023, 0.22], "900 K": [0.00021, 0.0021, 0.021, 0.21]}, "c": {"300 K": [0.0026, 0.026, 0.25, 2.1], "600 K": [0.0016, 0.016, 0.16, 1.5], "900 K": [0.0013, 0.013, 0.12, 1.2]}}, "fermi_level_below_the_valence_band_top_eV": {"300 K": [-0.17, -0.11, -0.05, 0.01], "600 K": [-0.41, -0.29, -0.17, -0.05], "900 K": [-0.66, -0.48, -0.3, -0.12]}, "conductivity_mass_in_electron_masses": {"300 K": [22, 22, 23, 29], "600 K": [39, 39, 39, 42], "900 K": [50, 50, 50, 51]}, "seebeck_mass_in_electron_masses": {"300 K": [7.2, 7.2, 7.2, 7.3], "600 K": [7.5, 7.5, 7.5, 7.5], "900 K": [7.3, 7.4, 7.4, 7.3]}, "highest_power_factor_over_relaxation_time_1e10_W_per_m_K2_s": {"300 K": 2.8, "600 K": 4.3, "900 K": 4.9}, "doping_at_that_power_factor_per_cm3": {"300 K": 9e+20, "600 K": 1e+21, "900 K": 1e+21}, "seebeck_coefficient_at_that_power_factor_microvolt_per_K": {"300 K": 180, "600 K": 253, "900 K": 300}, "gap_of_these_bands_eV": 2.32}, "structure": {"cell": {"a": 9.677, "b": 11.539, "c": 5.308}, "sites": [["Cs", "4c", 0, 0.1798, 0.25], ["Cu", "8e", 0.3352, 0, 0], ["Cl", "4c", 0, 0.6112, 0.25], ["Cl", "8g", 0.2177, 0.8745, 0.25]], "relaxed_in": "r²SCAN+rVV10", "starting_structure": "a measured one from the Crystallography Open Database"}, "ground_state": {"method": "r²SCAN+rVV10", "program": "dft", "energy_above_hull_meV_per_atom": 32, "magnetic_order": "none"}, "notes_on_the_results": {"notes": ["The holes are so heavy that they may hop rather than move in bands, which the calculation assumes.", "The bands have a gap of 2.32 eV, against a gap of 2.34 eV without spin–orbit coupling.", "Within 0.3 eV of their top, the valence bands have maxima at Γ (one valley), at the zone-boundary point k = (0, 0, 0.5) (one valley, 0.10 eV lower), at the zone-boundary point k = (0, 0, 0.5) (one valley, shared by 2 bands, 0.15 eV lower), at Γ (one valley, 0.18 eV lower) and further off at other points. Here k is in the reciprocal axes of the conventional cell. Valleys with a barrier of under 15 meV between them count as one.", "The highest power factor is sought among the dopings of 10¹⁷ to 10²¹ per cm³ that give the coefficient the carriers' own sign, and leave the Fermi level within 0.5 eV of the gap. At 600 and 900 K it is still rising at one of those limits.", "The remaining notes are on the crystal's structure and ground state.", "Its volume ends 6% smaller than in the measured structure from which it began, which is beyond the usual error.", "The crystal lies 32 meV per atom above another structure of this formula, one built by analogy with a form of CsCu₂BrCl₂, in space group P-1."]}, "run_times": {"this_property": ["r²SCAN single point, 2 runs (12 atoms): 9 s (32 k-points) and 21 s (128 k-points) on 4 vCPUs (AMD EPYC).", "r²SCAN single point with band energies, 2 runs (12 atoms, 32 k-points): 10 s (bands at 4 k-points) and 27 s (bands at 56 k-points) on 4 vCPUs (AMD EPYC).", "r²SCAN+SOC single point with band energies, 3 runs (12 atoms, 32 k-points): from 16 s (bands at 27 k-points) to 22 s (bands at 47 k-points) on 16 vCPUs, summing to 55 s.", "BoltzTraP2, band interpolation and Boltzmann transport (12 atoms, 17 bands, 87 irreducible k-points): 6 s on 4 vCPUs (AMD EPYC).", "BoltzTraP2, band interpolation and search for valleys (12 atoms, 17 bands, 87 irreducible k-points): 3 s on 4 vCPUs (AMD EPYC).", "Together these used 20 vCPU-minutes."]}}